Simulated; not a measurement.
{"formula": "LaMn3Sc4O12", "space_group": "Im-3", "property": "effective masses", "method": {"name": "r²SCAN+U without spin–orbit coupling or phonons, as the bare bands' conductivity masses, averaged over each edge's carriers at 300 K", "program": "The DFT code and BoltzTraP2 26.3.1"}, "notes": ["The distance to the next band is the least at one k-point, among the states within 0.1 eV of the edge.", "The moments are held in their order, which a real crystal may have lost at 300 K. Another order, even of nearly the same energy, can halve or double a heavy mass.", "These masses can depend strongly on the U, and with the same U two codes differed by a quarter in one of our tests. Real carriers in such a crystal may hop as small polarons, which are left out.", "The remaining notes are on the crystal's structure and ground state.", "In our tests on oxides, the gap in r²SCAN with a U missed measured ones by 0.5 eV on average, and was about as often too wide as too narrow.", "r²SCAN+U can choose the wrong magnetic order, or give one to a crystal that really has none."], "caution": "Some of these results are doubtful; see the notes after them.", "structure": {"cell": {"a": 7.711}, "sites": [["La", "2a", 0, 0, 0], ["Mn", "6b", 0, 0.5, 0.5], ["Sc", "8c", 0.25, 0.25, 0.25], ["O", "24g", 0, 0.1655, 0.3131]], "relaxed_in": "r²SCAN+U (U = 1.7 eV on Mn)", "starting_structure": "a calculated one from the Alexandria database"}, "values": {"electron_mass_mₑ": 3.9, "electron_density_of_states_mass_mₑ": 9.3, "effective_density_of_conduction_states_at_300_K_per_cm3": 7.1e+20, "distance_to_the_next_conduction_band_of_its_spin_eV": 0.0, "hole_mass_mₑ": 2.4, "hole_density_of_states_mass_mₑ": 8.2, "effective_density_of_valence_states_at_300_K_per_cm3": 5.9e+20, "distance_to_the_next_valence_band_of_its_spin_eV": 0.0}, "ground_state": {"method": "r²SCAN+U", "program": "dft", "energy_above_hull_meV_per_atom": 52, "magnetic_order": "antiferromagnetic"}, "notes_on_the_results": {"notes": ["The magnetic cell is twice as large as the crystal's primitive cell. That folds the bands, so the next band can be the same one, brought from another wavevector."], "on_the_method": {"known_error": "We have no test on magnets or on bands as narrow as its electrons', whose masses depend strongly on the functional and the U, and whose real carriers often hop as small polarons."}}, "run_times": {"this_property": ["r²SCAN+U single point with band energies, 8 runs (40 atoms, 108 k-points, spin-polarised): from 23 s (bands at 12 k-points) to 2.1 min (bands at 160 k-points) on 16 vCPUs (AMD EPYC), summing to 13 min.", "BoltzTraP2, band interpolation and Boltzmann transport (40 atoms, 28 bands, 449 irreducible k-points): 14 s on 4 vCPUs (AMD EPYC).", "Together these used 3.5 vCPU-hours."]}}